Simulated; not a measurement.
{"material": "amorphous Al₅₆Hf₃₄Ti₁₀ oxide", "family": "amorphous high-κ oxides", "design": {"base": "Al", "second": "Ti", "second_percent": 10, "third": "Hf", "third_percent": 34, "fourth": null, "fourth_percent": 0, "nitrogen": 0}, "nominal_atomic_percent": {"Al": 20.59, "Hf": 12.5, "O": 63.24, "Ti": 3.68}, "method": "One cell of this glass, which learned potentials quenched from the melt and DFT then relaxed. One cell's values scatter about the glass's. Springs kept the hot anions from pairing. So fast a quench leaves more disorder than a real glass has, and the composition may really crystallise or unmix. VASP then calculated the cells in r²SCAN+rVV10 at one k-point, without spin. A learned potential proposes how the ions follow a strain or a field, and directions in which it slides are pinned. That can leave one cell's modulus a fifth too high. The moduli are Voigt's averages, an upper bound. Neighbours are counted within 1.32 times the cation's usual distance to its three nearest anions, and their means are over the cations. The mean bond length averages each kind of bond's median. The formation energy is from the elements' crystals and molecules, with no correction. The electrons' responses are plain r²SCAN's. The spectrum is of independent electrons on a finer mesh, with the empty bands raised by HSE06's shift. Tauc's line is fitted where α is 30,000 to 100,000 per cm, and no gap is given where it ends well below the cells' lowest transitions. The index is at 633 nm, from ε∞ in a finite field, with that spectrum's dispersion.", "check_against_measurements": {"summary": "Against measurements on dense films and bulk glasses of oxides and oxynitrides, this method's mean error, and its root-mean-square error in a change, were: density 1% low and 5% (45 cases); Young's modulus 18% low and 21% (29 cases); index 1% high and 3% (34 cases); dielectric constant κ 3% low and 37% (76 cases); Tauc gap 13% low and 23% (31 cases, and 1 with no value). Over amorphous materials of all sorts, they were 1% high and 2% for 50 bond lengths, and 1% high and 13% for 53 coordination numbers. No formation energy or thermal conductivity was compared.", "properties": {"density": {"bar": "met", "least_change_taken_as_resolved": "12%"}, "Young's modulus": {"bar": "missed, with an error in a change of 21% (23% among films), against a bar of 11% and 64% for predicting no change", "least_change_taken_as_resolved": "26%"}, "refractive index": {"bar": "missed, with an error in a change of 4.1% among films, against a bar of 3.5% and 19% for predicting no change", "least_change_taken_as_resolved": "7%"}, "dielectric constant κ": {"bar": "missed, with an error in a change of 37% (45% among films), against a bar of 15% and 90% for predicting no change", "least_change_taken_as_resolved": "57%"}, "Tauc gap": {"bar": "missed, with an error in a change of 23%, against a bar of 9% and 39% for predicting no change", "least_change_taken_as_resolved": "26%"}, "mean bond length": {"bar": "missed, with an error in a change of 2.7% among films, against a bar of 2% and 22% for predicting no change", "least_change_taken_as_resolved": "4%"}, "mean coordination number": {"bar": "missed, with an error in a change of 13% (15% among films), against a bar of 10% and 69% for predicting no change", "least_change_taken_as_resolved": "17%"}}}, "atoms_in_the_cell": {"Al": 22, "Hf": 13, "O": 65, "Ti": 3}, "density_g_per_cm3": 5.968, "youngs_modulus_gpa": 154.129, "mean_coordination": 5.342, "mean_bond_length_angstrom": 1.951, "formation_energy_ev_per_atom": -3.393, "bulk_modulus_gpa": 129.993, "shear_modulus_gpa": 59.172, "failures": [], "structure_from_the_learned_potential": {"cubic_cell_side_angstrom": 10.455, "positions_angstrom": {"Al": [[5.446, 5.347, 1.513], [6.764, 7.922, 2.793], [7.854, 5.982, 0.162], [8.207, 8.673, 5.713], [9.908, 1.201, 2.305], [9.891, 0.544, 9.55], [4.653, 2.357, 2.611], [5.779, 1.332, 7.797], [6.877, 0.003, 1.798], [10.132, 3.941, 2.033], [3.707, 7.858, 2.657], [9.185, 8.846, 0.796], [1.857, 2.024, 0.304], [8.584, 0.709, 6.484], [6.963, 4.443, 6.53], [8.324, 6.77, 7.68], [5.215, 3.6, 9.148], [7.213, 9.637, 8.816], [6.307, 3.619, 4.208], [5.577, 6.378, 8.238], [0.205, 6.577, 10.218], [1.998, 4.296, 8.577]], "Hf": [[1.364, 1.671, 7.339], [2.954, 7.652, 9.727], [1.907, 2.524, 3.746], [1.007, 9.542, 4.746], [2.368, 4.908, 1.245], [5.398, 0.258, 4.695], [8.898, 3.189, 8.356], [0.8, 6.486, 3.71], [1.705, 9.553, 1.683], [4.571, 0.15, 10.356], [0.734, 6.754, 6.966], [3.71, 9.416, 7.344], [7.509, 2.863, 0.811]], "O": [[9.641, 9.897, 5.541], [7.241, 7.735, 4.506], [0.394, 3.488, 8.273], [8.156, 1.238, 2.008], [5.628, 1.48, 1.354], [7.986, 9.011, 2.051], [1.861, 5.884, 9.64], [6.102, 1.941, 3.853], [5.396, 10.037, 8.445], [9.328, 7.329, 6.218], [4.53, 4.96, 8.326], [0.795, 2.432, 5.554], [7.595, 8.503, 7.462], [2.486, 6.548, 2.654], [7.253, 10.363, 5.444], [5.888, 4.104, 0.24], [10.449, 5.234, 5.166], [4.76, 8.804, 5.629], [2.062, 10.392, 6.344], [7.453, 0.76, 7.918], [8.37, 4.372, 9.971], [6.46, 9.884, 0.121], [7.764, 4.34, 4.816], [4.664, 0.862, 6.489], [0.875, 0.553, 3.272], [2.889, 2.998, 7.531], [0.472, 2.439, 1.375], [2.796, 0.713, 1.028], [8.766, 1.901, 9.998], [5.762, 9.595, 2.936], [3.646, 8.66, 1.037], [1.139, 1.149, 9.423], [3.079, 9.739, 9.26], [4.032, 6.176, 5.648], [0.318, 5.251, 0.972], [8.381, 4.103, 1.994], [6.537, 3.181, 7.95], [9.146, 7.113, 0.546], [9.952, 6.665, 8.594], [2.737, 9.148, 3.407], [5.443, 3.906, 5.726], [0.265, 8.324, 3.032], [5.135, 7.075, 3.286], [4.49, 7.684, 8.399], [2.035, 5.269, 7.081], [4.016, 6.003, 0.708], [7.078, 6.556, 9.134], [6.436, 6.225, 6.67], [1.124, 4.443, 3.012], [8.866, 9.532, 9.628], [2.502, 3.526, 10.12], [8.639, 2.503, 6.296], [8.479, 4.914, 7.329], [4.817, 1.884, 9.265], [9.822, 2.708, 3.513], [6.784, 6.487, 1.521], [3.636, 1.386, 3.771], [2.031, 8.025, 7.821], [10.277, 10.327, 1.04], [9.9, 0.951, 7.751], [3.113, 3.173, 2.048], [2.963, 3.819, 4.789], [5.437, 4.101, 2.772], [1.451, 7.596, 5.22], [1.13, 8.098, 0.296]], "Ti": [[3.624, 4.424, 6.257], [9.576, 3.616, 5.098], [5.428, 7.154, 5.226]]}}, "structure_relaxed_by_dft": {"cubic_cell_side_angstrom": 10.447, "positions_angstrom": {"Al": [[5.439, 5.35, 1.515], [6.758, 7.911, 2.781], [7.851, 5.97, 0.16], [8.188, 8.668, 5.703], [9.905, 1.208, 2.307], [9.886, 0.538, 9.548], [4.65, 2.357, 2.61], [5.763, 1.319, 7.792], [6.876, 0.004, 1.801], [10.124, 3.942, 2.034], [3.709, 7.861, 2.66], [9.195, 8.836, 0.81], [1.854, 2.028, 0.3], [8.559, 0.706, 6.474], [6.973, 4.436, 6.521], [8.319, 6.765, 7.665], [5.206, 3.592, 9.144], [7.21, 9.626, 8.82], [6.325, 3.618, 4.194], [5.578, 6.372, 8.232], [0.204, 6.579, 10.206], [1.982, 4.293, 8.571]], "Hf": [[1.361, 1.66, 7.339], [2.953, 7.641, 9.72], [1.904, 2.526, 3.742], [1.007, 9.539, 4.749], [2.369, 4.911, 1.245], [5.355, 0.253, 4.68], [8.878, 3.164, 8.35], [0.779, 6.489, 3.675], [1.709, 9.549, 1.683], [4.568, 0.141, 10.351], [0.728, 6.739, 6.939], [3.701, 9.392, 7.336], [7.5, 2.861, 0.819]], "O": [[9.624, 9.892, 5.537], [7.224, 7.728, 4.498], [0.389, 3.485, 8.262], [8.155, 1.242, 2.019], [5.63, 1.482, 1.35], [7.985, 9.005, 2.057], [1.852, 5.875, 9.638], [6.092, 1.939, 3.85], [5.388, 10.021, 8.44], [9.314, 7.324, 6.196], [4.532, 4.953, 8.309], [0.787, 2.425, 5.558], [7.592, 8.501, 7.458], [2.481, 6.557, 2.654], [7.228, 10.357, 5.44], [5.88, 4.108, 0.243], [0.018, 5.233, 5.166], [4.746, 8.792, 5.615], [2.05, 10.379, 6.339], [7.443, 0.766, 7.922], [8.366, 4.356, 9.971], [6.46, 9.866, 0.125], [7.776, 4.342, 4.813], [4.645, 0.861, 6.485], [0.877, 0.555, 3.272], [2.885, 2.995, 7.528], [0.47, 2.444, 1.368], [2.793, 0.722, 1.019], [8.761, 1.89, 10.0], [5.745, 9.581, 2.923], [3.642, 8.662, 1.037], [1.138, 1.15, 9.41], [3.072, 9.722, 9.248], [4.022, 6.173, 5.652], [0.32, 5.267, 0.992], [8.372, 4.103, 2.01], [6.537, 3.184, 7.951], [9.137, 7.106, 0.544], [9.95, 6.665, 8.578], [2.735, 9.144, 3.415], [5.454, 3.905, 5.714], [0.257, 8.331, 2.995], [5.129, 7.058, 3.279], [4.491, 7.674, 8.403], [2.046, 5.267, 7.076], [4.013, 6.012, 0.705], [7.079, 6.546, 9.126], [6.443, 6.22, 6.669], [1.138, 4.439, 3.013], [8.864, 9.52, 9.627], [2.501, 3.527, 10.11], [8.611, 2.501, 6.285], [8.488, 4.907, 7.326], [4.806, 1.878, 9.256], [9.842, 2.713, 3.513], [6.784, 6.484, 1.518], [3.633, 1.373, 3.762], [2.04, 8.004, 7.799], [10.278, 10.332, 1.035], [9.884, 0.958, 7.742], [3.112, 3.173, 2.049], [2.966, 3.8, 4.799], [5.433, 4.103, 2.772], [1.429, 7.594, 5.195], [1.123, 8.097, 0.286]], "Ti": [[3.63, 4.408, 6.269], [9.587, 3.612, 5.111], [5.419, 7.137, 5.219]]}}, "run_times": ["melt and quench on the learned potential PET-MAD-S 1.6 (with VASP's single points, to correct its pressure), 6 runs (98 to 103 atoms): 6,436 to 7,456 s each on 4 vCPUs (AMD EPYC).", "r²SCAN+rVV10 relaxation in VASP, 6 runs (98 to 103 atoms): 226 to 747 s each on 16 vCPUs (AMD EPYC, Intel Xeon).", "r²SCAN response to a field in VASP, 4 runs (98 atoms): 541 to 2,013 s each on 16 vCPUs (AMD EPYC, Intel Xeon).", "r²SCAN+rVV10 force constants in VASP, 4 runs (98 atoms): 484 to 918 s each on 16 vCPUs (AMD EPYC).", "r²SCAN+rVV10 elastic constants in VASP, 6 runs (98 to 103 atoms): 576 to 1,250 s each on 16 vCPUs (AMD EPYC, Intel Xeon).", "HSE06 levels in VASP, 4 runs (98 atoms): 160 to 258 s each on 16 vCPUs (AMD EPYC, Intel Xeon).", "r²SCAN optical spectrum in VASP, 4 runs (98 atoms): 367 to 786 s each on 16 vCPUs (AMD EPYC, Intel Xeon)."]}